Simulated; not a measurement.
{"material": "I4/mmm In(101) on R-3c Zr₃O(0001)", "family": "joints between two conductors", "design": {"substrate": "Zr3O", "film": "In", "fit": 1}, "method": "One abrupt interface between two stoichiometric slabs in vacuum, at 0 K, with the film strained to the substrate. Indices are on the axes of each space group's standard setting. Each crystal was relaxed beforehand in r²SCAN+rVV10 in VASP. The learned potential PET-MAD ranked its faces and endings, and with D3 chose the arrangement, and but for magnetic metals and some other magnets set the film's thinning and inner displacements and each slab's far face, which DFT holds as they are. r²SCAN+rVV10 in our DFT code (PAW, 480 eV, dipole correction) relaxed up to 6 Å on each side of the interface, and the same atoms of each slab alone, for up to three pairs of endings. The values are those of the pair with the highest work of separation less the cost of its two cuts, which is the potential's less what the bare slabs gain in DFT.", "check_against_measurements": {"summary": "The works were compared with published values for 30 pairs. The 6 pairs of solid elements, whose values rest on estimated surface energies, were 0.27 J/m² off (root mean square), but the 24 of a metal on a carbide, nitride or boride, mostly measured as liquid drops and then raised by 28% (the median by which the solid metals' calculated surface energies exceed their liquids' measured surface tensions), were 1.3 J/m² too high on average, and their differences hardly beat predicting none (1.15 against 1.26 J/m²). The work functions of 41 faces, nearly all of elements, were 0.31 eV off, and 0.11 eV too low on average. Works between other compounds, and the distance, are unchecked. About a fifth of the library was added after this comparison: most of its magnets, ordered alloys and semimetals, every crystal of over 24 atoms, and those with Pr, Nd or a noble gas.", "properties": {"work of separation": {"bar": "missed, with an error in a change of 1.18 J/m², against a bar of 0.45 and 1.44 for predicting no change", "least_change_taken_as_resolved": "1.45 J/m²"}, "contact potential": {"bar": "missed, with an error in a change of 0.41 eV, against a bar of 0.30 and 0.82 for predicting no change", "least_change_taken_as_resolved": "0.45 eV"}}}, "warnings": ["Nothing tests how far the two crystals would react in time, or whether this interface could be grown. Other faces, endings or oxygen contents can give very different values."], "caution": "Some of these results are doubtful; see the notes after them.", "substrate": {"formula": "Zr3O", "space_group": "R-3c", "face": "(0001)", "cells_in_the_ending": 1, "outer_planes_before_relaxing": "Zr₃, O at 1.3 Å, Zr₃ at 2.6 Å", "on_the_relaxed_bare_face": "each element's outermost atom lies at a depth of 0.0 Å for Zr and 1.3 Å for O", "bare_work_function_eV": 4.4}, "film": {"formula": "In", "space_group": "I4/mmm", "face": "(101)", "cells_in_the_ending": 1, "outer_planes_before_relaxing": "In, In at 2.7 Å", "note": "The lattice lengths are the unstrained crystal's, and the bare levels the strained film's.", "bare_work_function_eV": 3.98}, "fit": "3 cells of In(101) on 1 of Zr₃O(0001), with [1-3-1] along [1-210], in 27.6 Å² and 35 atoms; the film is strained by −1.5% and −2.1% in the plane and +3.1% along its normal", "values": {"work_of_separation_J_per_m2": 3.11, "shortest_distance_across_A": 3.11, "contact_potential_eV": -0.41}, "standard_errors": {}, "definitions": {"work_of_separation_J_per_m2": "The energy to part the interface into two relaxed slabs, with the film still strained.", "shortest_distance_across_A": "The shortest distance between an atom of the substrate and one of the film.", "contact_potential_eV": "The film's work function less the substrate's, on the bare faces that join."}, "search": ["the learned potential PET-MAD, with D3's dispersion, relaxed 32 placings of 2 pairs of endings, and has a work of separation of 2.98 J/m² for this one", "Zr₃O ends, before relaxing and in one cell of its face, in Zr₃, O at 1.3 Å, Zr₃ at 2.6 Å"], "other_endings": ["in the same DFT with Zr₃O ending in O, Zr₃ at 1.3 Å, O at 2.6 Å, which ranks 1.29 J/m² behind: contact potential −0.02 eV and work of separation 1.82 J/m², with a bare work function of 4.00 eV for Zr₃O and In–O nearest across (its joined cell's furthest atom, of In, moved 2.04 Å; less sure, for a rearranged joined cell)"], "bonding": "shortest distance across 3.11 Å (In–Zr, the film's atom first); contacts within 1.17 times their covalent radii and 0.7 Å of both atoms' shortest: In–Zr 32.6 per nm² at 3.11–3.13 Å", "structure": {"cell_A": [[5.644, 0.0, 0.0], [-2.822, 4.888, 0.0], [0.0, 0.0, 38.4]], "symbols": "O Zr Zr Zr O Zr Zr Zr O Zr Zr Zr O Zr Zr Zr O Zr Zr Zr In In In In In In In In In In In In In In In", "substrate_atoms": 20, "positions_from_the_learned_potential_A": [[2.82, 1.63, 6.93], [1.01, 1.65, 7.94], [3.7, 0.04, 7.93], [3.75, 3.18, 7.94], [0.0, 3.25, 9.21], [-0.97, 4.83, 10.46], [-0.89, 1.63, 10.46], [1.85, 3.3, 10.46], [5.64, 0.0, 11.74], [3.78, 0.04, 13.04], [3.72, 3.26, 13.04], [0.96, 1.59, 13.04], [2.82, 1.63, 14.34], [1.85, 3.22, 15.62], [1.92, 0.0, 15.62], [-0.96, 1.68, 15.63], [-0.0, 3.27, 16.9], [-1.88, 3.27, 18.19], [0.94, 1.65, 18.19], [3.76, 0.0, 18.19], [-1.72, 3.32, 31.47], [2.98, 1.67, 28.71], [2.06, 3.28, 25.98], [-1.87, 3.27, 23.24], [0.0, 3.27, 20.65], [3.93, 0.06, 31.47], [0.16, 3.3, 28.71], [2.06, 0.02, 25.98], [3.78, 0.02, 23.24], [0.0, 0.01, 20.63], [1.1, 1.69, 31.47], [0.16, 0.05, 28.71], [-0.76, 1.65, 25.98], [0.95, 1.64, 23.24], [2.82, 1.64, 20.63]], "relaxed_positions_A": [[2.82, 1.63, 6.93], [1.01, 1.65, 7.94], [3.7, 0.04, 7.93], [3.75, 3.18, 7.94], [0.0, 3.25, 9.21], [-0.97, 4.83, 10.46], [-0.89, 1.63, 10.46], [1.85, 3.3, 10.46], [5.64, 0.0, 11.74], [3.78, 0.04, 13.04], [3.72, 3.26, 13.04], [0.96, 1.59, 13.04], [2.81, 1.63, 14.34], [1.84, 3.22, 15.63], [1.92, 0.0, 15.62], [-0.98, 1.67, 15.62], [-0.02, 3.26, 16.89], [-1.9, 3.26, 18.17], [0.89, 1.63, 18.18], [3.73, -0.01, 18.19], [-0.16, 3.3, 31.85], [4.54, 1.66, 29.09], [3.62, 3.26, 26.36], [-1.99, 3.24, 23.3], [-0.04, 3.27, 20.67], [5.48, 0.04, 31.85], [1.72, 3.28, 29.09], [3.62, 0.0, 26.36], [3.66, -0.02, 23.3], [-0.04, 0.01, 20.66], [2.66, 1.67, 31.85], [1.72, 0.03, 29.09], [0.8, 1.63, 26.36], [0.83, 1.62, 23.3], [2.78, 1.64, 20.66]], "largest_force_eV_per_A": 0.011}, "notes_on_the_results": {"warnings": ["The joined cell has rearranged, moving an atom of In in In by 1.9 Å, and another search could end elsewhere.", "The calculated cell of In differs in shape from its measured one by over 5%, so the fit and the strains may not be the real crystal's."]}, "run_times": ["structure search with the learned potential PET-MAD and D3 (35 atoms): 74 s on 16 vCPUs (AMD EPYC).", "r²SCAN+rVV10 relaxation of a slab in our DFT code, 5 runs (15 to 35 atoms): 30 to 150 s each on 16 vCPUs (AMD EPYC, Intel Xeon).", "r²SCAN+rVV10 single point of a slab in our DFT code, 5 runs (15 to 35 atoms): 20 to 100 s each on 16 vCPUs (AMD EPYC, Intel Xeon)."]}